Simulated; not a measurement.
{"formula": "Mn2CoSn", "space_group": "Imm2", "property": "Bader charges", "method": {"name": "r²SCAN, with Bader's analysis of the density", "program": "our DFT code", "known_error": "In our tests on over 100 crystals, our DFT code's and VASP's mean charges of an element differed by 0.01 e in the median, and by about 0.3 e at most, in perchlorates, where our DFT code's match a calculation with all the electrons."}, "notes": ["Sites are numbered by element in the order of the structure's list, and are given only where an element's atoms differ by 0.05 e or more.", "A Bader charge is not an oxidation state: in a salt it's usually smaller, and in an alloy it also counts how the atoms share the space.", "Our own script averages the atoms' charges, and gives any maximum of the density on a bond between two like atoms of a non-metal or metalloid to those atoms.", "Electrons between the atoms, as in an electride, count as an atom's unless the density has a maximum there.", "The values leave out spin–orbit coupling.", "The remaining notes are on the crystal's structure and ground state.", "r²SCAN puts the magnetic metals Cr, Fe and Co too low in energy beside many of their compounds, so one that has been made can seem unstable, most of all where that element is among its competing phases.", "r²SCAN can give a metal moments that are too large, or that the real one lacks, and can choose the wrong order.", "r²SCAN's large moments on Mn made several metals' volumes over 5% too large in our tests."], "caution": "The crystal's structure or ground state is in some doubt; see the notes after the results.", "structure": {"cell": {"a": 3.534, "b": 4.172, "c": 8.183}, "sites": [["Mn", "2a", 0, 0, 0], ["Mn", "2b", 0, 0.5, 0.2531], ["Co", "2a", 0, 0, 0.5149], ["Sn", "2b", 0, 0.5, 0.7606]], "relaxed_in": "r²SCAN", "starting_structure": "a calculated one from the Materials Project"}, "values": {"mean_charges_e": {"Mn": 0.33, "Co": -0.3, "Sn": -0.37}, "charges_of_unlike_sites_e": {"Mn1": 0.36, "Mn2": 0.3}, "mean_basin_volumes_Å3": {"Mn": 13.0, "Co": 14.4, "Sn": 20.0}}, "ground_state": {"method": "r²SCAN", "program": "our DFT code", "energy_above_hull_meV_per_atom": 76, "magnetic_order": "antiferromagnetic"}, "notes_on_the_results": {"notes": ["The remaining notes are on the crystal's structure and ground state.", "The crystal's relaxation began in space group F-43m with 4 atoms in the primitive cell, and didn't keep that symmetry.", "Against the structure on which the magnetic orders were first compared, the lowest one's relaxation strains the crystal by up to 26.3% and shifts atoms by up to 0.05 Å."]}, "run_times": {"this_property": ["Our DFT code, r²SCAN single point with Bader charges (8 atoms, 672 k-points, spin-polarised): 82 s on 16 vCPUs (Intel Xeon)."]}}